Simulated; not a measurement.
{"formula": "Hf3PdAl3", "space_group": "Cmcm", "property": "orbital make-up of the electronic states", "method": {"name": "r²SCAN, with Löwdin's projections of the states", "program": "our DFT code", "known_error": "In our tests on 61 crystals, our DFT code and VASP agreed within 0.05 eV on a centre and 1 point on a share nine times in ten, but another choice of orbitals often changes a share by 10 to 60% of itself, and typically moves a centre by 0.1 eV, or by 0.3 for an early metal's d and 0.7 for a metal's p."}, "notes": ["Our DFT code projects the states on free atoms' orbitals, made orthogonal by Löwdin's method, and our own script averages over energy, so counts and shares are approximate.", "A shell's centre is the mean energy of the middle 80% of its filled states, over all its element's atoms, and its marks are the means around their 10% and 90% points. Its count includes its share of the bonds, so a formally empty shell has one too.", "Energies are from the Fermi level, and states are counted down to −12 eV, or −17 for Hf 5d and Al 3p. A shell may have gaps between its marks, so its centre is a mean and needn't be a level. Weight in a distant band can pull a mark far out, and the centre too.", "Densities of states are of both spins, and are converged to about 5%, except beside narrow peaks and in dips. Those at the Fermi level are averaged over about 0.1 eV, so beside a steep edge they take in its tail.", "The rest of the states lies in shells that aren't named, such as most elements' outer s, or in no orbital, as between the atoms. Most metals' empty p shells aren't projected on, so their neighbours' counts and shares take in part of that weight.", "These states are calculated without spin–orbit coupling, which would split Hf 5d."], "structure": {"cell": {"a": 3.378, "b": 10.717, "c": 14.089}, "sites": [["Hf", "4c", 0, 0.0091, 0.25], ["Hf", "8f", 0, 0.307, 0.5935], ["Pd", "4a", 0, 0, 0], ["Al", "4c", 0, 0.2725, 0.25], ["Al", "8f", 0, 0.4107, 0.1037]], "relaxed_in": "r²SCAN", "starting_structure": "a calculated one from the Alexandria database"}, "values": {"filled_shells": {"Hf 5d": {"electrons_per_atom": 3.1, "centre_eV": -1.85, "lower_mark_eV": -5.2, "upper_mark_eV": -0.4}, "Pd 4d": {"electrons_per_atom": 9.2, "centre_eV": -4.28, "lower_mark_eV": -5.6, "upper_mark_eV": -2.6}, "Al 3p": {"electrons_per_atom": 2.3, "centre_eV": -3.1, "lower_mark_eV": -6.5, "upper_mark_eV": -0.9}}, "states_at_the_fermi_level_per_eV_per_atom": 0.49, "mean_states_per_eV_per_atom_in_ranges_from_the_fermi_level": {"−1.5 to 0 eV": 0.69, "−0.3 to 0 eV": 0.48, "0 to 0.3 eV": 0.49, "0 to 1.5 eV": 0.47}, "shares_at_the_fermi_level_percent": {"Hf 5d": 70, "Al 3p": 15, "Pd 4d": 6, "the rest": 8}, "states_at_the_fermi_level_per_eV_per_atom_of_its_element": {"Hf 5d": 0.8, "Pd 4d": 0.21, "Al 3p": 0.17}}, "ground_state": {"method": "r²SCAN", "program": "our DFT code", "energy_above_hull_meV_per_atom": 84, "magnetic_order": "none"}, "notes_on_the_results": {"notes": ["Within 1.5 eV of the Fermi level the density of states, per eV and atom and averaged over about 0.1 eV, is highest (0.86) at −1.15 eV. It stays above half of that from −2.63 to +0.97 eV, which reaches beyond those 1.5 eV. Within 1.5 eV of the Fermi level it is lowest (0.37) at +1.20 eV."]}, "run_times": {"this_property": ["Our DFT code, r²SCAN single point with density of states (14 atoms, 363 k-points, 2,000-point k-mesh for the density of states): 1.8 min on 16 vCPUs (Intel Xeon)."]}}